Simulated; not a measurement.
{"formula": "K2Ti3Cl9", "space_group": "P-1", "property": "orbital make-up of the electronic states", "method": {"name": "r²SCAN+U+rVV10 (U = 1.4 eV on Ti), with Löwdin's projections of the states", "program": "our DFT code", "known_error": "In our tests on eleven compounds of Cr to Ni, VASP's U, which acts on other orbitals than our DFT code's, gave the d states 1 to 9 points more of the valence edge, in one made the lowest empty state another band's, and moved the d states' centre up by up to 0.4 eV and the anion's p down by up to 0.6 in the five where those were compared, while another choice of orbitals often changes a share by 10 to 60% of itself."}, "notes": ["Our DFT code projects the states on free atoms' orbitals, made orthogonal by Löwdin's method, and our own script averages over energy, so counts and shares are approximate.", "A shell's centre is the mean energy of the middle 80% of its filled states, over all its element's atoms, and its marks are the means around their 10% and 90% points. Its count includes its share of the bonds, so a formally empty shell has one too.", "Energies are from the valence-band top, and states are counted down to −17 eV. A shell may have gaps between its marks, so its centre is a mean and needn't be a level. Weight in a distant band can pull a mark far out, and the centre too.", "The U lowers the filled states of the shell that it acts on and raises the empty ones, so these figures depend on its size.", "The shares of the highest filled and the lowest empty state are means over any states that are degenerate with them. Those within 0.3 eV can differ, since a flatter band nearby can outweigh that state.", "The rest of the states lies in shells that aren't named, such as most elements' outer s, or in no orbital, as between the atoms. Most metals' empty p shells aren't projected on, so their neighbours' counts and shares take in part of that weight.", "The remaining notes are on the crystal's structure and ground state.", "In our tests on five chlorides and bromides, the gap in r²SCAN with a U was up to 1.5 eV too narrow.", "r²SCAN+U+rVV10 can choose the wrong magnetic order, or give one to a crystal that really has none.", "With a U, an order of the d orbitals can distort a crystal far more than it really does."], "caution": "The crystal's structure or ground state is in some doubt; see the notes after the results.", "values": {"filled_shells": {"K 3p": {"electrons_per_atom": 6.0, "centre_eV": -13.07, "lower_mark_eV": -13.2, "upper_mark_eV": -12.9}, "Ti 3d": {"electrons_per_atom": 2.5, "centre_eV": -2.12, "lower_mark_eV": null, "upper_mark_eV": 0.0}, "Cl 3p": {"electrons_per_atom": 5.5, "centre_eV": -3.58, "lower_mark_eV": -5.0, "upper_mark_eV": -2.3}}, "shares_within_0.3_eV_of_the_valence_band_top_percent": {"Ti 3d": 85, "Cl 3p": 12, "the rest": 3}, "shares_within_0.3_eV_of_the_conduction_band_bottom_percent": {"Ti 3d": 88, "Cl 3p": 9, "the rest": 3}, "shares_of_the_highest_filled_state_percent": {"Ti 3d": 83, "Cl 3p": 13, "the rest": 4}, "shares_of_the_lowest_empty_state_percent": {"Ti 3d": 86, "Cl 3p": 9, "the rest": 5}}, "structure": {"cell": {"a": 9.349, "b": 9.72, "c": 9.869, "alpha": 61.67, "beta": 65.65, "gamma": 74.76}, "sites": [["K", "2i", 0.1675, 0.1838, 0.2655], ["K", "2i", 0.2101, 0.8546, 0.9391], ["Ti", "2i", 0.3339, 0.7327, 0.5522], ["Ti", "2i", 0.34, 0.3357, 0.7277], ["Ti", "2i", 0.3408, 0.515, 0.3358], ["Cl", "2i", 0.147, 0.157, 0.9807], ["Cl", "2i", 0.1662, 0.5529, 0.7959], ["Cl", "2i", 0.1685, 0.948, 0.6078], ["Cl", "2i", 0.1734, 0.3447, 0.5854], ["Cl", "2i", 0.1844, 0.7422, 0.3921], ["Cl", "2i", 0.1973, 0.5195, 0.185], ["Cl", "2i", 0.4794, 0.3072, 0.9073], ["Cl", "2i", 0.4906, 0.0943, 0.6976], ["Cl", "2i", 0.4943, 0.715, 0.7061]], "relaxed_in": "r²SCAN+U+rVV10 (U = 1.4 eV on Ti)", "starting_structure": "a calculated one from the Alexandria database"}, "ground_state": {"method": "r²SCAN+U+rVV10", "program": "our DFT code", "energy_above_hull_meV_per_atom": 117, "magnetic_order": "antiferromagnetic"}, "notes_on_the_results": {"notes": ["Part of Ti 3d lies far down, among the s bands, which pull its lower mark down to −6.6 eV, so that isn't given as a value.", "The highest energy at which K 3p holds most of the states is −12.90 eV, and the next band begins 7.30 eV above that.", "The remaining notes are on the crystal's structure and ground state.", "The crystal's relaxation began in space group C2/m with 28 atoms in the primitive cell, and didn't keep that symmetry.", "The electrons with a U may settle in several states, and this is the lowest that a search found in this cell."]}, "run_times": {"this_property": ["Our DFT code, r²SCAN+U+rVV10 single point with density of states (56 atoms, 3×3×3 k-mesh, 196-point k-mesh for the density of states, spin-polarised): 34 min on 16 vCPUs (Intel Xeon)."]}}